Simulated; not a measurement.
{"reaction": "Nb(NMe2)5 + H2O → Nb(NMe2)4(OH) + HNMe2", "what": "Exchange of NMe2 in pentakis(dimethylamido)niobium with H2O, in the gas", "ligands": {"NMe2": "dimethylamido", "OH": "hydroxo"}, "about": "Each species is calculated as one uncharged molecule in vacuum, in its lowest form found, whatever its form in a real solid, liquid or vapour. Molecules are chosen to fill series, and some have never been made.", "series": ["Exchange of X in NbX5 with H2O, in the gas", "Exchange of NMe2 in Nb(NMe2)5 with a co-reactant, in the gas"], "method": {"program": "The DFT code, in Gaussian basis sets, with all electrons and scalar relativity (X2C).", "structures": "Shapes, conformers and spins were searched with the learned potential OrbMol-v2. The lowest few of each spin were then relaxed in PBE0-D3(BJ), which also gave the harmonic vibrations. That used x2c-TZVPPall on C and H, and the energies' basis on other atoms.", "energies": "Single points on those structures, each with a search for lower electronic states, in x2c-TZVPPall (quadruple zeta from K on) with added diffuse functions, and with no counterpoise correction. Open shells are unrestricted, and so is a singlet where that lowers it. Each species has the spin that is lowest in ωB97M-V, which is the main method. ωB97M(2) is a double hybrid.", "CCSD(T)": "On restricted Hartree–Fock orbitals, in x2c-TZVPPall, plus MP2's change on going to x2c-QZVPPall with added diffuse functions. Hf to Hg instead have cc-pwCVTZ-PP and cc-pwCVQZ-PP, with core potentials. The valence is correlated, with any shells just under it, and the rest is frozen. It isn't extrapolated to a complete basis.", "thermal_terms": "An ideal gas at 1 bar, of rigid rotors with PBE0-D3(BJ)'s unscaled harmonic vibrations. The entropy of modes under about 100 cm⁻¹ is damped by Grimme's formula. Only one conformer counts, so entropies and free energies of floppy molecules are rough. All the methods share these terms, and the spin–orbit shift.", "charges_and_bond_orders": "Intrinsic charges and spin populations come from the DFT code's own form of intrinsic atomic orbitals, and bond orders are Wiberg–Mayer indices in similar orbitals.", "spin_orbit_coupling": "Its shift is that of self-consistent two-component PBE0, in a triple-zeta basis with spin–orbit core potentials on heavy atoms. A light degenerate radical has its first-order lowering instead, and a free F, Cl or Br atom has its hydride's shift plus that lowering (an atom's from the DFT code's built-in PBE atom)."}, "check_against_measurements": "This reaction counts as unchecked, as the check had too few cases like it. On 30 measured exchange enthalpies (nearly all the mean, per ligand, of replacing all of a centre's halides, methyls or hydrides with HF or water), ωB97M-V is off by a mean of 5 kJ/mol (11%), and passes the marks that were set beforehand.", "check_of_the_search": "Of 139 random reactions that were searched again, with 2.5 times the effort and other random starts, 0 of 263 species and 2 of 32 saddles came out over 4 kJ/mol lower. The largest fall in a barrier was 41 kJ/mol (13%). The reaction enthalpies moved by a mean of 0.1 kJ/mol (0.04%). That leaves out 1 whose repeat hadn't ended.", "products_less_reactants": {"enthalpy_at_298_K_kJ_per_mol": {"ωB97M-V": -45.6, "PBE0-D3(BJ)": -43.4, "r²SCAN-D4": -48.6, "ωB97M(2)": -42.4, "CCSD(T)": -37.3}, "agreement": "The 5 values agree on its sign. They span 11 kJ/mol, or 25% of ωB97M-V's.", "its_parts_kJ_per_mol": {"ωB97M-V electronic energy": -48.6, "spin–orbit shift": 0.0, "PBE0-D3(BJ) zero-point energy": 5.5, "heating to 298 K": -2.5}, "PBE0-D3(BJ)_entropy_at_298_K_J_per_mol_K": 49, "ωB97M-V_Gibbs_energy_at_1_bar_kJ_per_mol": {"298 K": -60, "500 K": -69, "700 K": -77}, "D3(BJ)_dispersion's_part_of_PBE0's_value_kJ_per_mol": 20.7}, "barrier": {"path": "One step, in the reactant's spin, in which one molecule of the co-reactant binds to the centre, and passes a hydrogen to the leaving ligand's donor atom. No other mechanism was searched, and one may be faster. Any complex of the two reactants isn't calculated here. Where a Lewis acid meets a base such as NH3 or H2O, the barrier from their complex can be higher by 100 kJ/mol or more.", "search": "It's the lowest found in 48 tries with the learned potential OrbMol-v2, refined in PBE0-D3(BJ). Only the potential's own saddle, which lies close by, was followed downhill to both sides.", "check_against_measurements": "This kind of step is unchecked, as the check had no such case. A check on 9 measured activation energies (of β-hydride elimination from alkyls of B, Al and Ga, and of the decay of SiH4, Si2H6 and GeH4) missed its marks, as only 5 gave a saddle in PBE0. With ωB97M-V added for such saddles, 9 of the same cases give one, and ωB97M-V is off by a mean of 10 kJ/mol (6.3%), and most on Si2H6, whose saddle lies under its products. Its changes between like molecules are 83% off, and too few are clear for a verdict.", "notes": ["The saddle lies below the separate reactants, which first bind to each other."], "from_the_separate_reactants_to_the_saddle_without_tunnelling": {"enthalpy_at_298_K_kJ_per_mol": {"ωB97M-V": -7.9, "PBE0-D3(BJ)": -8.5, "r²SCAN-D4": -15.5, "ωB97M(2)": -13.4}, "agreement": "The 4 values agree on its sign. They span 8 kJ/mol, or 97% of ωB97M-V's.", "its_parts_kJ_per_mol": {"ωB97M-V electronic energy": -6.7, "spin–orbit shift": 0.1, "PBE0-D3(BJ) zero-point energy": 5.6, "heating to 298 K": -6.8}, "PBE0-D3(BJ)_entropy_at_298_K_J_per_mol_K": -163, "ωB97M-V_Gibbs_energy_at_1_bar_kJ_per_mol": {"298 K": 41, "500 K": 74, "700 K": 108}, "D3(BJ)_dispersion's_part_of_PBE0's_value_kJ_per_mol": -14.5}, "saddle_in_PBE0-D3(BJ)": {"imaginary_wavenumber_cm⁻¹": 388, "breaking": [{"bond": "O–H", "length_Å": 1.09, "order": 0.54}, {"bond": "Nb–N", "length_Å": 2.241, "order": 0.45}], "forming": [{"bond": "N–H", "length_Å": 1.472, "order": 0.29}, {"bond": "Nb–O", "length_Å": 2.355, "order": 0.26}], "moving_hydrogen's_intrinsic_charge_e": 0.34, "centre's_intrinsic_charge_e": 1.53, "atoms_Å": "Nb 0.000 0.000 0.000; C -3.097 -0.372 0.020; N -1.944 0.242 -0.575; C -2.327 1.033 -1.720; H -3.716 -0.876 -0.737; H -3.757 0.361 0.514; H -2.809 -1.132 0.749; H -2.753 0.401 -2.515; H -1.475 1.568 -2.137; H -3.094 1.778 -1.463; C 1.580 -0.857 2.621; N 1.541 -0.451 1.239; C 2.886 -0.494 0.700; H 0.583 -0.891 3.050; H 2.049 -1.847 2.729; H 2.190 -0.159 3.214; H 3.301 -1.512 0.741; H 3.559 0.146 1.289; H 2.918 -0.156 -0.333; C -0.977 3.095 0.529; N 0.003 2.078 0.838; C 1.213 2.702 1.326; H -1.945 2.643 0.317; H -1.105 3.796 1.368; H -0.700 3.708 -0.344; H 1.922 1.945 1.659; H 1.711 3.311 0.555; H 1.006 3.376 2.169; C -1.121 -2.508 -1.417; N -0.183 -1.969 -0.456; C 0.622 -3.063 0.039; H -1.729 -1.723 -1.856; H -0.588 -3.023 -2.229; H -1.781 -3.255 -0.954; H 1.209 -3.521 -0.772; H -0.013 -3.858 0.452; H 1.306 -2.730 0.812; C 1.228 1.896 -2.060; N 0.931 0.538 -1.668; C 1.431 -0.376 -2.673; H 0.830 2.607 -1.343; H 0.799 2.117 -3.047; H 2.312 2.053 -2.140; H 2.516 -0.255 -2.800; H 0.970 -0.173 -3.649; H 1.230 -1.407 -2.398; O -1.022 0.204 2.111; H -0.638 1.179 1.813; H -1.978 0.249 2.062"}}, "rates": {"method": "Transition-state theory for this one path, with no tunnelling or recrossing, for a free precursor molecule in 100 Pa of the co-reactant. It's capped where the step or its reverse would outrun the collisions of hard spheres 5 Å across. Where the two bind by over about 90 kJ/mol, most of the precursor can be held as their complex, and reacts more slowly than this. It's the forward rate alone, in the high-pressure limit, so a small molecule at a reactor's pressure can be far slower, and a surface far faster. The rates aren't checked against measurements, and an error of 10 kJ/mol changes one 8-fold at 300 °C. The methods share their entropies, whose error can be tenfold too, and isn't in the spread.", "200 °C": {"log10_of_the_rate_per_s": {"ωB97M-V": 2.3, "PBE0-D3(BJ)": 2.4, "r²SCAN-D4": 3.1, "ωB97M(2)": 2.9}, "spread_across_methods_in_powers_of_ten": 0.8, "in_ωB97M-V": {"set_by": "the saddle", "ΔH_kJ_per_mol": -9, "log10_of_the_prefactor_of_exp(−ΔH/RT)_per_s": 1.3}}, "300 °C": {"log10_of_the_rate_per_s": {"ωB97M-V": 2.2, "PBE0-D3(BJ)": 2.3, "r²SCAN-D4": 2.9, "ωB97M(2)": 2.7}, "spread_across_methods_in_powers_of_ten": 0.7, "in_ωB97M-V": {"set_by": "the saddle", "ΔH_kJ_per_mol": -8, "log10_of_the_prefactor_of_exp(−ΔH/RT)_per_s": 1.4}}, "400 °C": {"log10_of_the_rate_per_s": {"ωB97M-V": 2.1, "PBE0-D3(BJ)": 2.2, "r²SCAN-D4": 2.7, "ωB97M(2)": 2.6}, "spread_across_methods_in_powers_of_ten": 0.6, "in_ωB97M-V": {"set_by": "the saddle", "ΔH_kJ_per_mol": -8, "log10_of_the_prefactor_of_exp(−ΔH/RT)_per_s": 1.5}}}, "species": [{"species": "Nb(NMe2)5", "name": "pentakis(dimethylamido)niobium", "formula": "C10H30N5Nb", "spin": "singlet", "starts_relaxed": {"by the learned potential": 40, "by DFT, until clearly higher": 1}, "in_PBE0-D3(BJ)": {"bonds_to_the_centre": [{"ligand": "NMe2", "count": 2, "distances_Å": {"Nb–N": 2.022}, "bond_order": 0.9, "relaxed_force_constant_N_per_m": 253, "ligand's_intrinsic_charge_e": -0.31}, {"ligand": "NMe2", "count": 2, "distances_Å": {"Nb–N": 2.04}, "bond_order": 0.9, "relaxed_force_constant_N_per_m": 243, "ligand's_intrinsic_charge_e": -0.31}, {"ligand": "NMe2", "count": 1, "distances_Å": {"Nb–N": 1.984}, "bond_order": 0.98, "relaxed_force_constant_N_per_m": 323, "ligand's_intrinsic_charge_e": -0.27}], "angles_degrees": {"N–Nb–N": [85, 87, 102, 109, 141, 156]}, "centre's_charge_e": {"intrinsic": 1.49, "Bader": 2.52}, "dipole_moment_D": 0.57, "highest_filled_level_eV": -5.45, "orbital_gap_eV": 4.81, "zero_point_energy_kJ_per_mol": 1075.5, "entropy_at_298_K_J_per_mol_K": 668, "strongest_harmonic_infrared_bands_[cm⁻¹,km/mol]": [[985, 512], [2956, 376], [2967, 619], [2978, 228], [2993, 389]], "atoms_Å": "Nb 0.000 0.000 0.000; C -3.018 -0.655 0.308; N -1.992 0.127 -0.322; C -2.547 1.195 -1.111; H -3.736 -1.043 -0.429; H -3.601 -0.068 1.036; H -2.585 -1.504 0.840; H -3.170 0.793 -1.923; H -1.760 1.798 -1.566; H -3.182 1.874 -0.523; C 1.181 -0.232 2.860; N 1.338 -0.444 1.449; C 2.522 -1.208 1.153; H 0.323 0.411 3.061; H 1.027 -1.176 3.407; H 2.073 0.241 3.297; H 2.529 -2.190 1.650; H 3.422 -0.671 1.487; H 2.619 -1.385 0.081; C -1.307 2.401 1.612; N -0.198 1.816 0.908; C 1.008 2.563 1.180; H -2.210 1.811 1.469; H -1.110 2.464 2.693; H -1.506 3.427 1.271; H 1.867 2.127 0.669; H 0.903 3.603 0.839; H 1.241 2.598 2.254; C -0.909 -2.513 -1.354; N -0.224 -2.020 -0.181; C -0.084 -3.073 0.787; H -1.040 -1.724 -2.096; H -0.336 -3.326 -1.822; H -1.904 -2.915 -1.113; H 0.534 -3.897 0.402; H -1.060 -3.511 1.049; H 0.372 -2.700 1.701; C 1.029 1.798 -2.227; N 0.966 0.468 -1.668; C 1.698 -0.479 -2.476; H 0.499 2.510 -1.596; H 0.580 1.828 -3.230; H 2.069 2.137 -2.324; H 2.762 -0.212 -2.533; H 1.312 -0.502 -3.505; H 1.620 -1.484 -2.063"}}, {"species": "H2O", "name": "water", "formula": "H2O", "smiles": "O", "spin": "singlet"}, {"species": "Nb(NMe2)4(OH)", "name": "tetrakis(dimethylamido)(hydroxo)niobium", "formula": "C8H25N4NbO", "spin": "singlet", "starts_relaxed": {"by the learned potential": 40, "by DFT, until clearly higher": 3}, "in_PBE0-D3(BJ)": {"bonds_to_the_centre": [{"ligand": "NMe2", "count": 2, "distances_Å": {"Nb–N": 1.988}, "bond_order": 0.97, "relaxed_force_constant_N_per_m": 292, "ligand's_intrinsic_charge_e": -0.27}, {"ligand": "NMe2", "count": 1, "distances_Å": {"Nb–N": 2.033}, "bond_order": 0.9, "relaxed_force_constant_N_per_m": 253, "ligand's_intrinsic_charge_e": -0.29}, {"ligand": "NMe2", "count": 1, "distances_Å": {"Nb–N": 2.048}, "bond_order": 0.89, "relaxed_force_constant_N_per_m": 254, "ligand's_intrinsic_charge_e": -0.33}, {"ligand": "OH", "count": 1, "distances_Å": {"Nb–O": 1.963}, "bond_order": 0.83, "relaxed_force_constant_N_per_m": 274, "ligand's_intrinsic_charge_e": -0.43}], "angles_degrees": {"N–Nb–N": [91, 93, 94, 96, 115, 167], "N–Nb–O": [80, 87, 119, 126]}, "centre's_charge_e": {"intrinsic": 1.57, "Bader": 2.58}, "dipole_moment_D": 1.94, "highest_filled_level_eV": -5.57, "orbital_gap_eV": 4.71, "zero_point_energy_kJ_per_mol": 894.6, "entropy_at_298_K_J_per_mol_K": 634, "strongest_harmonic_infrared_bands_[cm⁻¹,km/mol]": [[985, 397], [2958, 279], [2973, 244], [2981, 336], [2999, 212]], "atoms_Å": "Nb 0.000 0.000 0.000; C -0.695 1.289 2.665; N -0.119 1.454 1.349; C 0.431 2.779 1.183; H 0.067 1.412 3.448; H -1.136 0.300 2.770; H -1.475 2.040 2.850; H 0.929 2.875 0.219; H -0.354 3.543 1.250; H 1.171 3.003 1.965; C -1.950 -2.301 1.049; N -1.691 -0.970 0.576; C -2.917 -0.215 0.468; H -1.020 -2.858 1.125; H -2.633 -2.838 0.373; H -2.436 -2.284 2.036; H -3.427 -0.143 1.440; H -3.621 -0.689 -0.232; H -2.730 0.802 0.116; C 2.464 0.291 -1.884; N 1.888 0.535 -0.586; C 2.933 0.668 0.399; H 3.140 1.107 -2.178; H 3.064 -0.634 -1.900; H 1.688 0.196 -2.642; H 2.519 0.889 1.383; H 3.535 -0.252 0.488; H 3.633 1.472 0.131; C -0.581 1.743 -2.414; N -0.718 0.449 -1.797; C -1.375 -0.505 -2.654; H -1.564 2.163 -2.667; H 0.002 1.691 -3.345; H -0.076 2.443 -1.748; H -1.521 -1.451 -2.132; H -0.790 -0.703 -3.562; H -2.359 -0.136 -2.974; O 0.765 -1.728 0.532; H 1.705 -1.812 0.373"}}, {"species": "HNMe2", "name": "dimethylamine", "formula": "C2H7N", "smiles": "CNC", "spin": "singlet"}], "run_times": ["search over shapes, conformers and spins, with the learned potential OrbMol-v2, 4 runs (3 to 46 atoms): 13 to 1,227 s each on 4 vCPUs (AMD EPYC).", "PBE0-D3(BJ) relaxations and vibrations, in the DFT code, 2 runs (39 to 46 atoms): 822 to 1,123 s each on 16 vCPUs (AMD EPYC).", "single points in four functionals, with PBE0's charges and bond orders, in the DFT code, 2 runs (39 to 46 atoms): 343 to 380 s each on 16 vCPUs (AMD EPYC).", "PBE0-D3(BJ) relaxations and vibrations, in the DFT code, 2 runs (3 to 10 atoms): 7 to 17 s each on 4 vCPUs (AMD EPYC).", "single points in four functionals, with PBE0's charges and bond orders, in the DFT code, 2 runs (3 to 10 atoms): 13 to 28 s each on 4 vCPUs (AMD EPYC).", "PBE0 single points without and with spin–orbit coupling, in the DFT code, 3 runs (39 to 49 atoms): 52 to 61 s each on 16 vCPUs (AMD EPYC).", "CCSD(T) in a triple-zeta basis, and MP2 in a quadruple-zeta one, in the DFT code (46 atoms): 259 s on one H200.", "PBE0 single points without and with spin–orbit coupling, in the DFT code, 2 runs (3 to 10 atoms): 3 to 4 s each on 4 vCPUs (AMD EPYC).", "CCSD(T) in a triple-zeta basis, and MP2 in a quadruple-zeta one, in the DFT code (3 atoms): 3 s on 4 vCPUs (AMD EPYC).", "CCSD(T) in a triple-zeta basis, and MP2 in a quadruple-zeta one, in the DFT code (39 atoms): 145 s on one H100.", "CCSD(T) in a triple-zeta basis, and MP2 in a quadruple-zeta one, in the DFT code (10 atoms): 11 s on 8 vCPUs (AMD EPYC).", "search for the saddle point, with the learned potential OrbMol-v2 (49 atoms): 3,160 s on 4 vCPUs (AMD EPYC).", "PBE0-D3(BJ) saddle search and vibrations, in the DFT code (49 atoms): 607 s on 32 vCPUs (AMD EPYC).", "single points in four functionals, with PBE0's charges and bond orders, in the DFT code (49 atoms): 286 s on 32 vCPUs (AMD EPYC)."]}